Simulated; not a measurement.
{"formula": "CsPa2Cl8", "space_group": "P-1", "property": "effective masses", "method": {"name": "r²SCAN+rVV10 without spin–orbit coupling or phonons, as the bare bands' conductivity masses, averaged over each edge's carriers at 300 K", "program": "The DFT code and BoltzTraP2 26.3.1"}, "notes": ["A carrier's mass is the harmonic mean over directions.", "The distance to the next band is the least at one k-point, among the states within 0.1 eV of the edge.", "A density-of-states mass is that of one band with both spins which would hold as many carriers.", "The moments are held in their order, which a real crystal may have lost at 300 K. Another order, even of nearly the same energy, can halve or double a heavy mass.", "Values are capped at 50 mₑ. A heavier mass is only rough, and the interpolation's noise can make it far too light.", "In reality an actinide's 5f bands are much changed by spin–orbit coupling and by correlation, which are left out, so the figures for any edge that is made of them are only a rough guide.", "Coordinates of k are in the reciprocal axes of the conventional cell.", "The remaining notes are on the crystal's structure and ground state.", "Few compounds of Pa have been made, so a missing competing phase is likelier than usual.", "A partly filled 5f shell has several states in r²SCAN, and a calculation can end in one that is up to 0.1 eV per atom above the lowest, with another gap and another ranking of the magnetic orders. An order of the 5f electrons can distort a crystal far more here than it really does: in our tests it strained a cubic one by 3.5%.", "r²SCAN puts the filled 5f levels of protactinium too high and the empty ones too low, so the real gap may be much wider than r²SCAN's, as it was by 1.5 to 2 eV in our tests of three dioxides.", "r²SCAN+rVV10 can choose the wrong magnetic order, or give one to a crystal that really has none."], "caution": "Some of these results are doubtful; see the notes after them.", "values": {"electron_mass_mₑ": 13, "electron_masses_by_direction_mₑ": {"at 4° from a": 4.7, "at 14° from b": 37, "normal to the ab plane": "over 50"}, "electron_density_of_states_mass_mₑ": 6.7, "effective_density_of_conduction_states_at_300_K_per_cm3": 4.4e+20, "conduction_bottom_at": "zone-boundary point k = (0.5, 0, −0.5)", "distance_to_the_next_conduction_band_of_its_spin_eV": 0.13, "distance_to_the_conduction_bottom_of_the_other_spin_eV": 0.85, "hole_mass_mₑ": "over 50", "hole_masses_by_direction_mₑ": {"at 6° from b": 25, "at 11° from the normal to the bc plane": "over 50", "normal to the ab plane": "over 50"}, "hole_density_of_states_mass_mₑ": 11, "effective_density_of_valence_states_at_300_K_per_cm3": 9.1e+20, "valence_top_at": "zone-boundary point k = (0.5, 0, −0.5)", "distance_to_the_next_valence_band_of_its_spin_eV": 0.25, "distance_to_the_valence_top_of_the_other_spin_eV": "over 3"}, "structure": {"cell": {"a": 6.614, "b": 6.638, "c": 8.693, "alpha": 110.13, "beta": 94.74, "gamma": 99.91}, "sites": [["Cs", "1a", 0, 0, 0], ["Pa", "2i", 0.3047, 0.2339, 0.5657], ["Cl", "2i", 0.0972, 0.8425, 0.5949], ["Cl", "2i", 0.1845, 0.4427, 0.845], ["Cl", "2i", 0.3396, 0.428, 0.325], ["Cl", "2i", 0.3919, 0.9155, 0.2847]], "relaxed_in": "r²SCAN+rVV10", "starting_structure": "a calculated one from the Alexandria database"}, "ground_state": {"method": "r²SCAN+rVV10", "program": "dft", "energy_above_hull_meV_per_atom": 25, "magnetic_order": "ferromagnetic", "kind_of_order_is_decided_in_this_method": false}, "notes_on_the_results": {"notes": ["Electrons, whose edge lies at the zone-boundary point k = (0.5, 0, −0.5): 4.72 mₑ at 4° from a, 37.2 at 14° from b and 1000 normal to the ab plane, with a harmonic mean of 12.5. Their density-of-states mass, that of one band with both spins which would hold as many carriers as all their valleys do, is 6.73 mₑ. At the edge's own wavevector, the next band of its spin lies 0.32 eV higher. Among the states within 0.1 eV of the edge, that vertical distance falls to about 0.13 eV. The other spin's edge lies about 0.85 eV higher.", "Holes, whose edge lies at the zone-boundary point k = (0.5, 0, −0.5): 24.8 mₑ at 6° from b, 57 at 11° from the normal to the bc plane and 1100 normal to the ab plane, with a harmonic mean of 51. Their density-of-states mass, that of one band with both spins which would hold as many carriers as all their valleys do, is 10.9 mₑ. At the edge's own wavevector, the next band of its spin lies 0.29 eV lower. Among the states within 0.1 eV of the edge, that vertical distance falls to about 0.25 eV. The other spin's edge lies about 3.82 eV lower.", "The gap of these bands, 0.27 eV, is well under HSE06's, 0.63, so their edges may be other states than the real ones, or have other shapes.", "The remaining notes are on the crystal's structure and ground state.", "The crystal's relaxation began in space group C2/m with 11 atoms in the primitive cell, and didn't keep that symmetry.", "The ground state's moments on protactinium are the spins alone, without the orbital moments that spin–orbit coupling brings. The real moments on protactinium, and their order, may be quite different, or they may vanish.", "The magnetic order is undecided, since an order that lay near or below parallel spins in rougher runs has no final run on this structure."], "on_the_method": {"known_error": "We have no test on magnets or on bands as narrow as its electrons' and holes', whose masses depend strongly on the functional, and whose real carriers often hop as small polarons."}}, "run_times": {"this_property": ["r²SCAN+rVV10 single point with band energies, 4 runs (11 atoms, 120 k-points, spin-polarised): from 35 s (bands at 94 k-points) to 68 s (bands at 320 k-points) on 16 vCPUs (Intel Xeon), summing to 3.1 min.", "BoltzTraP2, band interpolation and Boltzmann transport (11 atoms, 6 bands, 169 irreducible k-points): 5 s on 4 vCPUs (Intel Xeon).", "Together these used 50 vCPU-minutes."]}}